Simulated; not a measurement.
{"formula": "KBiTiO4", "space_group": "P2_1/c", "property": "relaxed structure and formation energy", "method": {"name": "r²SCAN", "program": "dft", "known_error": "On oxides and halides in our tests, it missed measured formation enthalpies by 0.07 eV per atom and volumes by 1% on average. Its competing phases and elements may have used any of our builds. Put on one zero, their energies agreed within 0.13 meV per atom in nine of ten, but about one magnetic run in fifty ended in another state."}, "notes": ["A learned potential took the relaxation's first steps, and DFT finished it. No distortion of lower symmetry was looked for, except any that an order of spins or orbitals brings, so the crystal may be unstable against one.", "The values with spin–orbit coupling rest on a further run, with no atom moved. All the others leave it out. In our tests on four compounds of Pb, formation energies lay 0.12 eV per atom below measured enthalpies on average without the coupling, and 0.03 below with it.", "The hull is built from a list of measured and predicted phases of these elements, in the same method. Most of those were relaxed by a learned potential and then loosely by DFT, which in a few left the potential's cell as it was.", "In our tests the cohesive energies of 22 transition metals missed by 0.4 eV per atom on average, and a compound carries its elements' errors in proportion.", "Without spin–orbit coupling, which lowers free atoms of Tl, Pb, Bi and Po, the cohesive energy is too high.", "A label such as O1 counts that element's sites, in the structure's order.", "Our list of phases has no other structure of this formula, so none was compared."], "values": {"formation_energy_eV_per_atom": -2.344, "energy_above_hull_meV_per_atom": 1, "cohesive_energy_eV_per_atom": 5.08, "band_gap_eV": 2.83, "gap_is_direct": false, "least_direct_gap_eV": 2.92, "density_g_per_cm3": 5.89, "volume_Å3_per_atom": 14.49, "magnetic_order": "none", "formation_energy_with_spin_orbit_eV_per_atom": -2.277, "band_gap_with_spin_orbit_eV": 2.81, "least_direct_gap_with_spin_orbit_eV": 2.92, "dimensions_of_bonding": 3, "is_polar": false, "nearest_neighbours_Å": {"Ti–O": 1.73, "Bi–O": 2.21, "K–O": 2.73}, "neighbours": {"K": "9 O at 2.73 to 3.12 Å", "Bi": "7 O at 2.21 to 2.81 Å", "Ti": "6 O (5 at 1.73 to 2.07 and 1 at 2.68 Å)", "O1": "1 Ti at 1.73 Å and 5 K (1 at 2.73, 2 at 2.75 and 2 at 2.76 Å)", "O2 and O3": "2 Ti at 1.92 to 2.07 Å, 2 Bi (1 at 2.28 to 2.51 and 1 at 2.79 to 2.81 Å) and 2 K at 2.89 to 3.12 Å", "O4": "3 Bi (1 at 2.21, 1 at 2.27 and 1 at 2.46 Å) and 1 Ti at 2.68 Å"}, "shortest_distances_of_other_pairs_Å": {"Bi–Ti": 3.25, "K–Ti": 3.36, "Bi–Bi": 3.62, "K–K": 3.73, "Ti–Ti": 3.79}, "lowest_mixture_of_other_formulas": [{"formula": "KBiTi2O6", "space_group": "Pmm2", "share_of_atoms": 0.571, "formation_energy_eV_per_atom": -2.682, "structure_is_from": "our own calculations"}, {"formula": "KBi3O5", "space_group": "P2_1/c", "share_of_atoms": 0.257, "formation_energy_eV_per_atom": -1.387, "structure_is_by_analogy": true}, {"formula": "K2TiO3", "space_group": "Cmcm", "share_of_atoms": 0.171, "formation_energy_eV_per_atom": -2.655, "structure_is_from": "the Materials Project"}], "energy_above_that_mixture_meV_per_atom": 1}, "structure": {"cell": {"a": 13.533, "b": 5.476, "c": 5.477, "beta": 90.41}, "sites": [["K", "4e", 0.0939, 0.0096, 0.2521], ["Bi", "4e", 0.3931, 0.0334, 0.2082], ["Ti", "4e", 0.2379, 0.5104, 0.2545], ["O", "4e", 0.1101, 0.5127, 0.2527], ["O", "4e", 0.2645, 0.2379, 0.0328], ["O", "4e", 0.271, 0.7493, 0.0116], ["O", "4e", 0.4311, 0.078, 0.8183]], "relaxed_in": "r²SCAN", "before_relaxation": {"source": "a guess, made by putting other elements into another crystal's structure, and relaxing or resizing it with learned potentials", "space_group": "P2_1/c", "cell": {"a": 13.543, "b": 5.478, "c": 5.48, "beta": 90.2}, "sites": [["K", "4e", 0.0945, 0.0081, 0.2533], ["Bi", "4e", 0.3934, 0.0326, 0.2093], ["Ti", "4e", 0.2385, 0.5101, 0.2542], ["O", "4e", 0.1105, 0.5113, 0.2545], ["O", "4e", 0.2648, 0.2371, 0.035], ["O", "4e", 0.271, 0.7475, 0.0093], ["O", "4e", 0.4308, 0.0778, 0.8167]]}}, "notes_on_the_results": {"notes": ["Through its 7 O, Bi shares faces with 2 Ti, edges with 3 Bi and 2 Ti, and corners with 4 Bi and 1 Ti. Through its 6 O, Ti shares faces with 2 Bi, edges with 2 Bi, and corners with 1 Bi and 4 Ti (Ti–O–Ti 153 to 158°). That count leaves out K.", "The formation energy is relative to bcc K, rhombohedral Bi, ω-Ti (lower in r²SCAN than its usual form) and O₂ molecules.", "The relaxed crystal is itself among the listed phases, one built by analogy with a form of KLaTiO₄.", "No moments survive from a start with parallel spins.", "The band gap is indirect, from the zone-boundary point k = (0, 0.5, 0.5) to Γ. The least direct gap lies at the zone-boundary point k = (0.5, 0, 0). Here k is in the reciprocal axes of the conventional cell.", "Without spin–orbit coupling, a wide gap in r²SCAN of an oxide of Bi is typically within about 10% of the measured edge of absorption."]}, "run_times": {"relaxation_and_ground_state": ["The learned potential PET-MAD, first guess at the structure, which DFT may not use (28 atoms): 12 s on 4 vCPUs (AMD EPYC).", "r²SCAN single point, 2 runs (28 atoms): 16 s (32 k-points, spin-polarised) and 23 s (100 k-points) on 16 vCPUs (Intel Xeon).", "r²SCAN single point (28 atoms, 18 k-points): 10 s on 4 vCPUs (AMD EPYC).", "r²SCAN relaxation (28 atoms, 32 k-points, 8 steps): 24 s on 16 vCPUs (Intel Xeon).", "r²SCAN single point with band energies, 2 runs (28 atoms, 30 k-points): 23 s (bands at 31 k-points) and 38 s (bands at 76 k-points) on 16 vCPUs (Intel Xeon).", "r²SCAN+SOC single point with band energies (28 atoms, 18 k-points, bands at 12 k-points): 22 s on 16 vCPUs (Intel Xeon).", "Together these used 40 vCPU-minutes."]}}